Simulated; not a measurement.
{"formula": "K2MoO2S2", "space_group": "C2/c", "property": "orbital make-up of the electronic states", "method": {"name": "r²SCAN+rVV10, with Löwdin's projections of the states", "program": "our DFT code", "known_error": "In our tests on 61 crystals, our DFT code and VASP agreed within 0.05 eV on a centre and 1 point on a share nine times in ten, but another choice of orbitals often changes a share by 10 to 60% of itself, and typically moves a centre by 0.1 eV, or by 0.3 for an early metal's d and 0.7 for a metal's p."}, "notes": ["Our DFT code projects the states on free atoms' orbitals, made orthogonal by Löwdin's method, and our own script averages over energy, so counts and shares are approximate.", "A shell's centre is the mean energy of the middle 80% of its filled states, over all its element's atoms, and its marks are the means around their 10% and 90% points. Its count includes its share of the bonds, so a formally empty shell has one too.", "What a shell has below the lowest energy that is counted, as in the 2s bands of N, O and F, is left out, so its count can be short.", "Energies are from the valence-band top, and states are counted down to −12 eV, or −17 for K 3p. A shell may have gaps between its marks, so its centre is a mean and needn't be a level. Weight in a distant band can pull a mark far out, and the centre too.", "The shares of the highest filled and the lowest empty state are means over any states that are degenerate with them. Those within 0.3 eV can differ, since a flatter band nearby can outweigh that state.", "The rest of the states lies in shells that aren't named, such as most elements' outer s, or in no orbital, as between the atoms. Most metals' empty p shells aren't projected on, so their neighbours' counts and shares take in part of that weight.", "The remaining notes are on the crystal's structure and ground state.", "The gap in r²SCAN+rVV10 is typically 20 to 30% too narrow, by our tests."], "structure": {"cell": {"a": 10.937, "b": 7.058, "c": 9.467, "beta": 120.68}, "sites": [["K", "8f", 0.2066, 0.0541, 0.3345], ["Mo", "4e", 0, 0.5731, 0.25], ["O", "8f", 0.1537, 0.4344, 0.3295], ["S", "8f", 0.0168, 0.24, 0.9475]], "relaxed_in": "r²SCAN+rVV10", "starting_structure": "a calculated one from the Materials Project"}, "values": {"filled_shells": {"K 3p": {"electrons_per_atom": 6.0, "centre_eV": -12.46, "lower_mark_eV": -12.6, "upper_mark_eV": -12.3}, "Mo 4d": {"electrons_per_atom": 4.1, "centre_eV": -4.04, "lower_mark_eV": -6.2, "upper_mark_eV": -2.3}, "O 2p": {"electrons_per_atom": 4.7, "centre_eV": -3.29, "lower_mark_eV": -4.6, "upper_mark_eV": -1.4}, "S 3p": {"electrons_per_atom": 4.7, "centre_eV": -1.49, "lower_mark_eV": -3.2, "upper_mark_eV": -0.4}}, "shares_within_0.3_eV_of_the_valence_band_top_percent": {"S 3p": 95, "O 2p": 2, "Mo 4d": 1, "the rest": 2}, "shares_within_0.3_eV_of_the_conduction_band_bottom_percent": {"Mo 4d": 50, "S 3p": 28, "O 2p": 12, "the rest": 10}, "shares_of_the_highest_filled_state_percent": {"S 3p": 97, "O 2p": 1, "the rest": 2}, "shares_of_the_lowest_empty_state_percent": {"Mo 4d": 51, "S 3p": 29, "O 2p": 10, "the rest": 10}}, "ground_state": {"method": "r²SCAN+rVV10", "program": "our DFT code", "energy_above_hull_meV_per_atom": 0, "magnetic_order": "none"}, "notes_on_the_results": {"notes": ["The highest energy at which K 3p holds most of the states is −12.33 eV, and the next band begins 0.60 eV above that."]}, "run_times": {"this_property": ["Our DFT code, r²SCAN+rVV10 single point with density of states (14 atoms, 5×5×5 k-mesh, 10×10×10 k-mesh for the density of states): 71 s on 16 vCPUs (AMD EPYC)."]}}